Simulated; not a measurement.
{"formula": "Ba2Sr3Al5Sn", "space_group": "P-6m2", "property": "optical response and colour of a metal", "method": {"name": "r²SCAN", "program": "dft", "known_error": "In our tests on 21 metals, its reflectance near 633 nm missed the measured one by 4 percentage points in the median, but by 19 to 28 in copper, TiN and AuAl₂, and in an earlier test by 38 in VN."}, "notes": ["The spectrum is that of independent particles, without local fields or spin–orbit coupling. The free electrons' damping isn't calculated, but taken as 0.1 eV. The transitions between bands are smeared by 0.1 eV, and their lifetimes, which would smooth peaks and dips, are left out.", "A reflectance is a flat surface's at normal incidence, and the colour is that of its mirror reflection in daylight. They and ε are means over polarisations. The film is free-standing and has that mean ε, and the sunlight is AM1.5G. The sphere is far smaller than the wavelength, and a value for a range is a mean over photon energy. The dip is the lowest clear local minimum from 390 to 750 nm, and its place is only rough.", "The lowest plasmon is taken as the first energy at which ε₁ rises through zero with an ε₂ under 2, or under 5 if that zero is sharp. The strongest peak of energy loss can lie far higher. Over 8 eV ε₁ often grazes zero, so the plasmon can be many eV wide, and another zero could have counted. Its energy hasn't been tested against measurement."], "caution": "The crystal's structure or ground state is in some doubt; see the notes after the results.", "values": {"unscreened_plasma_energy_of_free_electrons_eV": 2.37, "least_unscreened_plasma_energy_over_polarisations_eV": 2.29, "polarisation_of_plasmon_and_onset": "none, as they are those of the mean ε", "lowest_plasmon_eV": 10.86, "interband_onset_eV": null, "reflectance_percent": {"450 nm": 52, "550 nm": 50, "633 nm": 55, "650 nm": 55}, "permittivity_at_633_nm": {"ε1": 0.52, "ε2": 22}, "dip_in_reflectance": {"wavelength_nm": 540, "reflectance_percent": 50}, "interband_ε2": {"0.5 eV": 13, "0.75 eV": 18, "1 eV": 24, "1.25 eV": 21, "1.5 eV": 24, "2 eV": 20, "3 eV": 13, "5 eV": 4.8}, "colour_CIELAB": {"L*": 77, "a*": 3, "b*": -1, "C*": 3}, "sunlight_absorbed_by_an_opaque_piece_percent": 48, "daylight_through_a_10_nm_film_percent": 24, "width_of_hyperbolic_range_eV": 0.0, "absorption_of_a_small_sphere_in_water_um2_per_um3": {"400 to 700 nm": 15, "700 to 1350 nm": 4.4}, "mean_interband_ε2_from_800_to_2500_nm": 20}, "structure": {"cell": {"a": 5.935, "c": 10.969}, "sites": [["Ba", "2g", 0, 0, 0.3258], ["Sr", "1c", "1/3", "2/3", 0], ["Sr", "2i", "2/3", "1/3", 0.1959], ["Al", "2h", "1/3", "2/3", 0.3137], ["Al", "3k", 0.5078, 0.4922, 0.5], ["Sn", "1a", 0, 0, 0]], "relaxed_in": "r²SCAN", "starting_structure": "a calculated one from the Open Quantum Materials Database"}, "ground_state": {"method": "r²SCAN", "program": "dft", "energy_above_hull_meV_per_atom": 35, "magnetic_order": "none"}, "notes_on_the_results": {"notes": ["The free electrons' plasma energy is 2.37 eV (2.3 across c and 2.5 along c). The mean ε₁ first rises through zero at 0.49 eV, but with an ε₂ of 18 that is too damped to count as a plasmon. The lowest zero that is sharp, or has little loss, is the plasmon at 10.86 eV.", "Up to 8 eV, the mean ε₂ of the transitions between bands has a local peak of 25 at 1.7 eV. It is already over 1 at 0.3 eV, the lowest energy that is looked at, so no onset is given. A clear window, in which it stays under 1 just above the plasmon, is looked for only where the plasmon lies under 5 eV.", "At 633 nm, by axis, ε is 1.7 + 24i across c and −1.8 + 17i along c. Depending on the polarisation, it reflects 55% across c and 53% along c, a contrast of 2 points.", "The absorption of a small sphere of it in water has no strong, clear peak between 0.5 and 5 eV, but rises to 111 μm² per μm³ by 5 eV. The sphere's plasmon needs ε₁ near −3.5 and a small ε₂.", "From 1.81 eV to 2.13 eV, ε₁ is negative for one polarisation and positive for another, and that is the widest of several such stretches. But to count as hyperbolic it has to be larger in size than ε₂ in both, and no such range is 0.05 eV wide. Within that stretch it comes nearest at 1.91 eV, where ε is 3.0 + 25i across c and −2.1 + 19i along c.", "The remaining notes are on the crystal's structure and ground state.", "The crystal lies 35 meV per atom above another structure of this formula, one from OQMD in space group P-6m2 too but with its atoms arranged differently."]}, "run_times": {"this_property": ["r²SCAN single point with independent-particle optics (11 atoms, 256 k-points, 156 bands, k·p interpolation between the k-points): 3.4 min on 4 vCPUs (Intel Xeon)."]}}